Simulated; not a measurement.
{"formula": "Na3Ba3AsP2", "space_group": "P-62m", "property": "Bader charges", "method": {"name": "r²SCAN+rVV10, with Bader's analysis of the density", "program": "our DFT code", "known_error": "In our tests on over 100 crystals, our DFT code's and VASP's mean charges of an element differed by 0.01 e in the median, and by about 0.3 e at most, in perchlorates, where our DFT code's match a calculation with all the electrons."}, "notes": ["A Bader charge is not an oxidation state: in a salt it's usually smaller, and in an alloy it also counts how the atoms share the space.", "Our own script averages the atoms' charges, and gives any maximum of the density on a bond between two like atoms of a non-metal or metalloid to those atoms.", "The remaining notes are on the crystal's structure and ground state.", "The gap in r²SCAN+rVV10 is typically 20 to 30% too narrow, by our tests."], "structure": {"cell": {"a": 7.949, "c": 4.699}, "sites": [["Na", "3f", 0.2443, 0, 0], ["Ba", "3g", 0.5809, 0, 0.5], ["As", "1b", 0, 0, 0.5], ["P", "2c", "1/3", "2/3", 0]], "relaxed_in": "r²SCAN+rVV10", "starting_structure": "a calculated one from the Open Quantum Materials Database"}, "values": {"mean_charges_e": {"Na": 0.77, "Ba": 1.24, "As": -2.06, "P": -2.0}, "mean_basin_volumes_Å3": {"Na": 10.5, "Ba": 30.0, "As": 50.6, "P": 42.6}}, "ground_state": {"method": "r²SCAN+rVV10", "program": "our DFT code", "energy_above_hull_meV_per_atom": 0, "magnetic_order": "none"}, "run_times": {"this_property": ["Our DFT code, r²SCAN+rVV10 single point with Bader charges (9 atoms, 200 k-points): 32 s on 4 vCPUs (Intel Xeon)."]}}